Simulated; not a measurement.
{"molecule": "SnOI", "what": "The cross section and rate for the ionisation of iodooxotin by electrons, with its polarisability, in the gas", "formula": "IOSn", "about": "Each species is calculated as one molecule in vacuum, in its lowest form found. Molecules are chosen to fill series, and some have never been made.", "series": ["The ions of MOI, in the gas", "The ions of Sn(O)X, in the gas", "The ions of SnOIₙ, in the gas"], "method": {"structure": "The lowest form found of the neutral, a doublet, from starts that the learned potential OrbMol-v2 proposed. It was relaxed in ωB97X-D3(BJ), in PySCF.", "cross_section": "The binary-encounter-Bethe (BEB) model of Kim and Rudd (Phys. Rev. A 50, 3954), a formula with no fitted constant, on the binding and kinetic energies of Hartree–Fock orbitals from PySCF 2.15.1. Those are in def2-TZVP. The level with the largest share (86%) of the orbital that ωB97X-D3(BJ)'s ion lacks is moved to ωB97M-V's vertical ionisation energy, as is any that lies above that, and the others keep Hartree–Fock's energies, which are often too deep. The rates depend strongly on those levels, so they're rougher than the peak. It's the total over all the ions that a collision gives, but leaves out excitation followed by autoionisation. Orbitals of like energies are listed together. Atoms beyond Ne have that basis uncontracted, and SBKJC core potentials, after Huo and Kim (Chem. Phys. Lett. 319, 576). Ionisation from those cores is left out.", "on_G₀W₀'s_levels": "The same sum, on ωB97X-D3(BJ)'s orbitals in that basis, with their binding energies from PySCF's G₀W₀ (density-fitted, by analytic continuation), and with no level moved. Each estimates a band of the photoelectron spectrum, without spin–orbit coupling, though beyond about 20 eV a real band often breaks up into satellites. Levels that DFT puts deeper than 40 eV only keep DFT's energies, and are marked so. A level's make-up is Löwdin's, in the free atoms' orbitals. Each spin has levels of its own, which only roughly stand for the ion's multiplets.", "dipole_and_polarisability": "ωB97M-V without its VV10 term, in PySCF, with all electrons in x2c-TZVPPall and diffuse functions. The polarisability is the electronic part alone, from the dipole in small static fields."}, "checks_against_measurements": ["On 13 measured peak cross sections of main-group molecules (etchants, CO2 and halides of Si, Ga, Ge and Sn), BEB on Hartree–Fock's levels is off by a mean of 1.54 Å² (20.6%), and it misses the limits that were set beforehand (20% in values, 50% in their differences, and 85% of those with the right sign). Its mean signed error is -9.8%, and its largest is 3.71 Å². Its differences between related molecules are 38% off, and 10 of the 11 that are clearly not zero have the right sign. On those 13, BEB on G₀W₀'s levels is off by 22.7%, and misses the limits too. On 7 more (alcohols, oxides of nitrogen and C2H2), which are too few to judge, the two are off by 12.5% and 20.6%, or 16.1% and 19.5% with a rough value for SiMe4.", "The rates, and the cross sections away from the peak, aren't checked.", "On 240 measured photoelectron bands up to 20 eV, of 50 small closed-shell molecules with no metal (matched in order), G₀W₀ is off by a mean of 0.24 eV (1.6%) and at most 1.0 eV, which passes the limit of 3% that was set beforehand. On 58 measured first bands of closed shells, many with heavy atoms, G₀W₀ is off by a mean of 0.15 eV (1.3%) and at most 0.5 eV, which passes the limit of 3% that was set beforehand. Radicals' aren't checked.", "On 16 measured polarisabilities (of hydrides, halides, three metallocenes and OsO4), ωB97M-V is off by a mean of 0.31 Å³ (3.6%), which passes the limit of 6% that was set beforehand, as do its trends. It had no case like this one, so this counts as unchecked."], "vertical_ionisation_energy_eV": {"ωB97M-V": 9.51, "PBE0-D3(BJ)": 9.37, "r²SCAN-D4": 9.3, "B2GP-PLYP-D3(BJ)": 9.47, "CCSD(T)": 9.5}, "Hartree–Fock_orbitals_[binding_eV,kinetic_eV,electrons]": [[9.7, 15.3, 2, "moved to the ionisation energy"], [10.4, 13.5, 3], [10.5, 12.1, 1], [12.5, 32.7, 1], [13.0, 53.5, 1], [13.2, 29.5, 1], [14.5, 59.7, 1], [16.5, 29.0, 1], [17.1, 44.0, 1], [17.2, 57.7, 1], [24.2, 10.2, 2], [31.3, 73.5, 1], [35.9, 80.4, 1], [560.1, 794.7, 2]], "BEB_cross_section_Å²": {"10 eV": 0.105, "12 eV": 1.15, "15 eV": 2.99, "20 eV": 5.54, "30 eV": 8.44, "50 eV": 10.2, "70 eV": 10.2, "100 eV": 9.43, "200 eV": 7.04, "500 eV": 3.96, "1000 eV": 2.36}, "its_peak": {"eV": 58, "Å²": 10.3}, "BEB_rate_coefficient_for_Maxwellian_electrons_m³_per_s": {"kT = 2 eV": {"value": 5.2e-16, "with_the_methods'_highest_and_lowest_ionisation_energies": [5.2e-16, 5.6e-16]}, "kT = 3 eV": {"value": 3.7e-15, "with_the_methods'_highest_and_lowest_ionisation_energies": [3.7e-15, 3.9e-15]}, "kT = 5 eV": {"value": 2.1e-14, "with_the_methods'_highest_and_lowest_ionisation_energies": [2.1e-14, 2.1e-14]}, "kT = 10 eV": {"value": 9e-14, "with_the_methods'_highest_and_lowest_ionisation_energies": [9e-14, 9.2e-14]}}, "on_G₀W₀'s_levels": {"G₀W₀_levels_[binding_eV,kinetic_eV,electrons,make-up]": [[9.6, 19.9, 1, "55% I 5p"], [9.7, 17.8, 1, "51% I 5p, 22% Sn 5s"], [10.0, 17.4, 2, "84% I 5p"], [10.1, 15.0, 1, "91% I 5p"], [10.3, 13.1, 1, "67% I 5p"], [11.3, 49.5, 1, "80% O 2p"], [11.6, 37.8, 1, "51% O 2p, 31% I 5p"], [12.1, 40.2, 1, "53% O 2p, 27% I 5p"], [12.2, 56.5, 1, "89% O 2p"], [13.8, 60.6, 1, "91% O 2p"], [15.1, 23.2, 1, "50% Sn 5s, 24% O 2p"], [15.4, 25.8, 1, "47% Sn 5s, 30% O 2p"], [21.1, 10.7, 2, "86% I 5s"], [27.3, 75.0, 1, "85% O 2s"], [29.4, 79.6, 1, "88% O 2s"], [523.8, 794.0, 2, "100% O 1s", "DFT's"]], "BEB_cross_section_Å²": {"10 eV": 0.0692, "12 eV": 1.2, "15 eV": 3.2, "20 eV": 5.96, "30 eV": 9.14, "50 eV": 11.0, "70 eV": 11.0, "100 eV": 10.3, "200 eV": 7.66, "500 eV": 4.31, "1000 eV": 2.56}, "its_peak": {"eV": 58, "Å²": 11.1}, "BEB_rate_coefficient_for_Maxwellian_electrons_m³_per_s": {"kT = 2 eV": 5.6e-16, "kT = 3 eV": 4e-15, "kT = 5 eV": 2.2e-14, "kT = 10 eV": 9.8e-14}, "agreement": "Its first level, at 9.59 eV, is within 1% of ωB97M-V's vertical ionisation energy without its spin–orbit shift. Its peak is 9% above that on Hartree–Fock's levels, and its rate at kT = 3 eV is 7% above theirs."}, "in_ωB97M-V": {"dipole_moment_D": 2.99, "mean_polarisability_Å³": 12.3}, "atoms_in_ωB97X-D3(BJ)_Å": "Sn 0.000 0.000 0.000; O -1.730 -0.933 0.169; I 0.929 -1.915 -1.607", "run_times": ["ωB97X-D3(BJ) relaxations of a neutral species, with its vibrations, and its single points in four functionals and with spin–orbit coupling, and its ions at that structure, its Hartree–Fock orbitals and its dipole in small fields, in PySCF (3 atoms): 312 s on 4 vCPUs (AMD EPYC).", "ωB97X-D3(BJ) single points of a neutral and its cation, with the neutral's Hartree–Fock orbitals and G0W0 levels, in PySCF (3 atoms): 48 s on 4 vCPUs (Intel Xeon)."]}